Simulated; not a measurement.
{"formula": "Zn2GaF8", "space_group": "P-1", "property": "one free layer's structure and bands, and the energy to peel it off the crystal", "method": {"name": "r²SCAN+rVV10", "program": "dft", "known_error": "Layers with moments or a Hubbard U are all but untested against measurement, and in our tests of r²SCAN+rVV10 on others its exfoliation energies lay within the wide scatter of measurements for three crystals and 35% under the one measurement for a fourth, and of gapless layers only graphene has been compared, whose work function it put 0.3 eV too low."}, "notes": ["The layer's values leave out spin–orbit coupling.", "The free layer keeps the order of spins that it has within the crystal, and no other was tried.", "Without a Hubbard U, r²SCAN can turn an insulating oxide or halide with moments into a metal, so the real layer may have a gap.", "The shortest contact between the crystal's layers is F–F.", "The layer was relaxed with about 14 Å of vacuum between its images, keeping its symmetry, and wasn't tested for distortions or unstable vibrations. Its cell is converged to about 0.3% by its stress, with any steps made between relaxations in fixed cells.", "The space group and the ground state are the bulk crystal's, as are the sizes of the errors in the later notes, though their warnings about the method hold for the layer too.", "The remaining notes are on the crystal's structure and ground state.", "Without a U, r²SCAN+rVV10 can turn an insulating oxide or halide with moments into a metal.", "r²SCAN+rVV10 can give a metal moments that are too large, or that the real one lacks, and can choose the wrong order."], "caution": "Some of these results are doubtful; see the notes after them.", "structure": {"free_layer": {"layer_group_in_its_standard_setting": "p-1", "cell": {"a": 2.974, "b": 9.902, "gamma": 98.65}, "columns": ["element", "x", "y", "height_Å", "moment_within_its_sphere_μB"], "atoms": [["Zn", 0.2065, 0.3623, -0.452, 0.17], ["Zn", 0.7935, 0.6377, 0.452, 0.17], ["Ga", 0.0, 0.0, 0.0, 0.0], ["F", 0.7121, 0.3327, -1.621, 0.15], ["F", 0.5126, 0.0259, -1.192, 0.01], ["F", 0.2988, 0.5702, -0.778, 0.13], ["F", 0.9059, 0.8131, -0.402, 0.05], ["F", 0.0941, 0.1869, 0.402, 0.05], ["F", 0.7012, 0.4299, 0.778, 0.13], ["F", 0.4874, 0.9741, 1.192, 0.01], ["F", 0.2879, 0.6673, 1.621, 0.15]], "relaxed_in": "r²SCAN+rVV10"}, "bulk_crystal": {"cell": {"a": 2.99, "b": 4.735, "c": 9.574, "alpha": 99.72, "beta": 90.89, "gamma": 106.35}, "sites": [["Zn", "2i", 0.2761, 0.5217, 0.3532], ["Ga", "1a", 0, 0, 0], ["F", "2i", 0.1162, 0.2489, 0.1769], ["F", "2i", 0.101, 0.2395, 0.6825], ["F", "2i", 0.3578, 0.7062, 0.5679], ["F", "2i", 0.405, 0.7826, 0.0579]], "relaxed_in": "r²SCAN+rVV10", "starting_structure": "a calculated one from the Alexandria database"}}, "values": {"exfoliation_energy_meV_per_Å2": 16.7, "exfoliation_energy_meV_per_atom": 45, "layer_band_gap_eV": 0.0, "layer_states_at_fermi_level_per_eV_per_atom": 0.38, "layer_gap_of_one_spin_eV": 6.77, "layer_work_function_eV": 9.95, "layer_magnetic_order": "ferromagnetic", "layer_net_moment_μB_per_formula_unit": 1.0, "layer_thickness_between_outermost_nuclei_Å": 3.24, "layer_strain_when_freed_percent": {"least": -0.6, "greatest": -0.4}, "layer_spacing_in_the_crystal_Å": 4.35, "shortest_contact_between_layers_Å": 2.8}, "ground_state": {"method": "r²SCAN+rVV10", "program": "dft", "energy_above_hull_meV_per_atom": 113, "magnetic_order": "ferromagnetic", "kind_of_order_is_decided_in_this_method": false}, "notes_on_the_results": {"notes": ["The free layer's work function lies outside the usual range, so it may be wrong.", "The layer changes its shape when it's freed, with atoms moving by up to 0.7 Å.", "The layer is a half-metal, whose Fermi level lies in the gap of one spin.", "The remaining notes are on the crystal's structure and ground state.", "The crystal's relaxation moved far from the starting structure.", "The magnetic order is undecided, since the lowest states are too close to rank with confidence.", "The ground state's Fermi level lies about 0.3 eV below a gap of about 5.5 eV, with 1 hole between them for every 11 atoms."]}, "run_times": {"this_property": ["r²SCAN+rVV10 single point, 5 runs (11 atoms, spin-polarised): from 22 s (114 k-points, cell with vacuum) to 71 s (1,710 k-points) on 16 vCPUs (AMD EPYC), summing to 3.9 min.", "r²SCAN+rVV10 relaxation in a fixed cell, 5 runs (11 atoms, 114 k-points, spin-polarised, cell with vacuum): from 29 s (5 steps) to 58 s (10 steps) on 16 vCPUs (AMD EPYC), summing to 3.3 min.", "r²SCAN+rVV10 single point with band energies, 2 runs (11 atoms, 114 k-points, spin-polarised, cell with vacuum): 44 s (bands at 236 k-points) and 44 s (bands at 66 k-points) on 16 vCPUs (AMD EPYC).", "Together these used 2.3 vCPU-hours."]}}